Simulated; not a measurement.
{"formula": "EuAu2Si2", "space_group": "I4/mmm", "property": "surface energy and work function", "of": {"face": "(1 0 1)", "terminations": ["Au, with Si at 0.54 Å beneath it as cut", "Eu, with Au at 1.00 Å beneath it as cut"]}, "method": {"name": "r²SCAN on a slab", "program": "dft", "known_error": "In our r²SCAN tests on four faces of Fe and Ni, work functions were 0.25 to 1.0 eV too low, and Fe's mean surface energy matched measurement; other magnets' are untested."}, "notes": ["The slab was started in the crystal's magnetic order, and no other was tried at the face.", "The surface stress is rough: in our test on one face of a metal, it went from 0.8 to 1.9 N/m with the mesh and the thickness.", "The moments are sizes, for each element's outermost atoms, however deep those lie. Each is within a sphere whose radius is about 0.4 of its atom's shortest bond, so a change in that bond at the face changes the value by that alone.", "The cut breaks 16.7 Eu–Au (3.34 Å), 16.7 Eu–Si (3.29 Å), 8.3 Au–Au (3.08 Å) and 8.3 Au–Si (2.57 Å) bonds per nm², for the two new faces together.", "The slab's two sides differ, so its energy and stress are their means, and any pair of numbers is in the order of the terminations.", "The slab is bare and stoichiometric. A learned potential (PET-OMat) chose its cut and starting positions, from which r²SCAN relaxed it, with its middle held. A reconstruction may have been missed, and no other thickness was tried.", "The values leave out spin–orbit coupling.", "The remaining notes are on the crystal's structure and ground state.", "r²SCAN puts Eu's filled 4f levels too high, which narrows the gap of a compound of divalent Eu or closes it, and its volume can be 5% too small.", "r²SCAN can choose the wrong magnetic order in a metal."], "structure": {"cell": {"a": 4.353, "c": 10.139}, "sites": [["Eu", "2a", 0, 0, 0], ["Au", "4d", 0, 0.5, 0.25], ["Si", "4e", 0, 0, 0.385]], "relaxed_in": "r²SCAN", "starting_structure": "a measured one from the Crystallography Open Database", "slab": {"atoms": 20, "thickness_A": 16.0, "surface_cell": {"a": 4.35, "b": 5.93, "gamma": 111.5}}}, "values": {"mean_surface_energy_J_per_m2": 1.09, "work_function_eV": [4.85, 2.11], "mean_tensile_surface_stress_averaged_over_directions_N_per_m": 1.2, "outer_atoms_move_out_from_slab_middle_A": [{"Au": -0.17}, {"Eu": -0.21}], "moment_within_spheres_of_topmost_atoms_μB": [{"Eu": 6.74}, {"Eu": 6.85}], "their_moment_within_spheres_in_the_crystal_μB": [{"Eu": 6.76}, {"Eu": 6.76}]}, "ground_state": {"method": "r²SCAN", "program": "dft", "energy_above_hull_meV_per_atom": 0, "magnetic_order": "antiferromagnetic"}, "notes_on_the_results": {"notes": ["Another cut of this face gives 1.03 J/m².", "The remaining notes are on the crystal's structure and ground state.", "Spin–orbit coupling takes the ground state's density of states at the Fermi level from 0.47 to 0.58 per eV per atom."]}, "run_times": {"this_property": ["The learned potential PET-OMat, first guess at the structure, which DFT may not use (10 atoms): 7 s on 4 vCPUs (AMD EPYC).", "The learned potential PET-OMat, screening and relaxations of candidate slabs, 3 runs (at most 96 atoms): from 39 s (1 face) to 3.0 min (12 faces) on 16 vCPUs (AMD EPYC), summing to 4.5 min.", "r²SCAN relaxation in a fixed cell, 6 runs (spin-polarised, cell with vacuum): from 55 s (30 atoms, 45 k-points, 4 steps) to 3.0 min (30 atoms, 45 k-points, 5 steps) on 16 vCPUs (AMD EPYC), summing to 12 min.", "r²SCAN single point, 10 runs (spin-polarised): from 38 s (10 atoms, 1,183 k-points) to 2.6 min (30 atoms, 91 k-points, cell with vacuum) on 16 vCPUs (AMD EPYC), summing to 18 min.", "Together these used 9.3 vCPU-hours.", "These runs were for 6 cuts of its faces together."]}}